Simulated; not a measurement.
{"formula": "Ti4GaSb", "space_group": "P4/mcc", "property": "magnetic moments under pressure", "method": {"name": "r²SCAN, from cells of slightly less and more volume with the shape and atoms relaxed, at 0 K", "program": "dft", "known_error": "In our tests of r²SCAN on three strongly magnetic metals, the net moment's fall with pressure was within 12% of the measured one in two of them, but three times too small in YFe₂, and in 29 crystals whose d ln m/d ln V was 1 or more, another meta-GGA found no magnetic order in half, and typically differed by a factor of two in the rest."}, "notes": ["The values leave out spin–orbit coupling."], "caution": "The crystal's structure or ground state is in some doubt; see the notes after the results.", "values": {"log_moment_slope_with_log_volume": 3.89, "hydrostatic_bulk_modulus_GPa": 110}, "structure": {"cell": {"a": 6.286, "c": 5.444}, "sites": [["Ti", "8m", 0.1396, 0.3417, 0], ["Ga", "2a", 0, 0, 0.25], ["Sb", "2c", 0.5, 0.5, 0.25]], "relaxed_in": "r²SCAN", "starting_structure": "a guess, made by putting other elements into a structure that a learned potential had relaxed, and scaling its cell"}, "ground_state": {"method": "r²SCAN", "program": "dft", "energy_above_hull_meV_per_atom": 192, "magnetic_order": "antiferromagnetic"}, "notes_on_the_results": {"notes": ["With 2% less and more volume (steps of 0.02 in ln V), and the shape and atoms relaxed, in the same magnetic order, the pressure changes by +2.30 and −2.11 GPa, which is a bulk modulus of 110 GPa. Each 1% of volume changes a by 0.33% and c by 0.35%.", "The integral of the spin density's size, which is 0.53 μB per atom, changes by −7.71% when squeezed and by +7.84% when stretched, so d ln m/d ln V is 3.89.", "The remaining notes are on the crystal's structure and ground state.", "Only some starts reach its moments, and DFT often gives such a metal moments that the real one lacks, so this one's may not be real."]}, "run_times": {"this_property": ["r²SCAN relaxation in a fixed cell, 5 runs (12 atoms, 384 k-points, spin-polarised): from 34 s (1 step) to 1.7 min (3 steps) on 16 vCPUs (Intel Xeon), summing to 4.7 min."]}}